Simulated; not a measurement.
{"formula": "Ga2TeS2", "space_group": "I4_1md", "property": "point defect", "of": {"defect": "Te on Ga's site"}, "method": {"name": "DD-RSH-CAM supercell at one k-point, with the atoms held where r²SCAN+rVV10 left them after a search in PBEsol, and corrected for its size", "program": "VASP 6.6.1, with our DFT code for the band gap and the permittivities, and pydefect 0.10.1 for the correction", "known_error": "This sort of defect wasn't checked systematically, but donors' levels deeper than 0.1 eV were 0.4 eV from measured ones on average, and anion vacancies' 0.2 eV."}, "notes": ["Charges from +3 to −3 were calculated, in a supercell of 50 atoms whose images lie 10.1 Å apart. There, at one mean-value k-point, away from Γ, VASP relaxed 31 defect structures with PBEsol, and then, with r²SCAN+rVV10, the best at each charge that the defect held. A relaxation stops, often at its first step in the second functional, once it is predicted to gain under 4 meV more in the first or 8 meV in the second, and that gain is counted. One that runs out of steps may have up to 50 meV left. The size correction (after Kumagai and Oba) uses a static permittivity of 7.4 to 9.1 by axis.", "Only the nearest neighbours are listed, so longer bonds may be left out.", "The remaining notes are on the crystal's structure and ground state.", "The gap in r²SCAN+rVV10 is typically 20 to 30% too narrow, by our tests.", "With spin–orbit coupling a gap in r²SCAN+rVV10 is usually too narrow, so it needn't be nearer the real one than the gap without."], "caution": "Some of these results are doubtful; see the notes after them.", "values": {"host_band_gap_eV": 3.48, "stable_charges": [3, 1, 0, -1, -3], "further_charges_may_be_stable": true, "transition_levels": [{"charges": "+3/+1", "above_valence_band_eV": 0.3, "below_conduction_band_eV": 3.18}, {"charges": "+1/0", "above_valence_band_eV": 1.14, "below_conduction_band_eV": 2.35}, {"charges": "0/-1", "above_valence_band_eV": 1.42, "below_conduction_band_eV": 2.06}, {"charges": "-1/-3", "above_valence_band_eV": 2.36, "below_conduction_band_eV": 1.13}]}, "structure": {"cell": {"a": 7.079, "c": 10.117}, "sites": [["Ga", "8b", 0, 0.2222, 0], ["Te", "4a", 0, 0, 0.5883], ["S", "8b", 0, 0.2579, 0.2248]], "relaxed_in": "r²SCAN+rVV10", "starting_structure": "a calculated one from the Materials Project"}, "ground_state": {"method": "r²SCAN+rVV10", "program": "our DFT code", "energy_above_hull_meV_per_atom": 0, "magnetic_order": "none"}, "notes_on_the_results": {"notes": ["VASP then ran DD-RSH-CAM on eight of the defect's structures and on the perfect cell, with the atoms held. Those are the states that were stable in r²SCAN or might become so, and the hybrid hasn't tested any other charge. The valence-band top is the perfect cell's highest level, moved by r²SCAN's step from its k-point to the true top, and the gap of 3.5 eV is DD-RSH-CAM's by our DFT code. These values leave out spin–orbit coupling, which narrows the ground state's gap by 0.12 eV. DD-RSH-CAM's share of exact exchange falls from 100% at short range to 17% at long range, which is the inverse of the crystal's electronic permittivity, and is half way between at 0.4 Å.", "As the Fermi level rises through the gap, the defect's charge goes from +3 to +1, then 0, then −1, then −3. (+3/+1) lies 0.30 eV above the valence-band top and 3.18 eV below the conduction-band bottom. It takes more than one electron at once, but there the charge +2 lies 0.09 eV higher, so near that a negative U isn't shown. (+1/0) lies 1.14 eV above the valence-band top and 2.35 eV below the conduction-band bottom. (0/−1) lies 1.42 eV above the valence-band top and 2.06 eV below the conduction-band bottom. (−1/−3) lies 2.36 eV above the valence-band top and 1.13 eV below the conduction-band bottom. It takes more than one electron at once, but there the charge −2 lies 0.07 eV higher, so near that a negative U isn't shown.", "Counting from the valence-band top, the study from r²SCAN+rVV10's energies, in HSE06's gap of 3.0 eV, has (+1/0) unsettled at 0.79 eV; (0/−1) at 1.36 eV; (−1/−3) at 2.08 eV. That puts (0/−1) 1.65 eV and (−1/−3) 0.94 eV below HSE06's conduction-band bottom. That study's energy at a charge of 0 isn't plain r²SCAN's, whose self-interaction tends to spread a carrier. The trapped hole's energy is taken from its orbital, as calculated in the same structure without that carrier.", "At a charge of +3, it has 3 S at 2.40 to 2.47 Å, where Ga had 3 S at 2.29 to 2.34 Å and 1 Te at 2.56 Å (of which 1 Te is now 3.35 Å away), and 2 Te atoms have moved 0.7 to 0.8 Å off their sites, and two Te have formed a bond of 2.81 Å. At a charge of +1, it has 3 S at 2.56 to 3.07 Å and 2 Te at 2.85 to 3.36 Å, where Ga had 3 S at 2.29 to 2.34 Å and 1 Te at 2.56 Å, and lies 0.7 Å off the site, and 2 Te atoms have moved 0.7 to 0.8 Å off their sites. At a charge of 0, with one unpaired electron and 81% of the atoms' spin on one Te and one S, it has 3 S at 2.56 to 3.01 Å and 1 Te at 2.77 Å, where Ga had 3 S at 2.29 to 2.34 Å and 1 Te at 2.56 Å, and lies 0.8 Å off the site, and one Te atom has moved 0.8 Å away from the defect's site. At a charge of −1, it has 2 S at 2.56 to 2.97 Å, 1 Te at 2.71 Å and 1 Ga at 2.94 Å, where Ga had 3 S at 2.29 to 2.34 Å and 1 Te at 2.56 Å (of which 1 S is now 3.47 Å away), and lies 1.0 Å off the site, and one Te atom has moved 0.9 Å away from the defect's site. At a charge of −3, it has 1 Ga at 2.56 Å and 1 Te at 2.76 Å, where Ga had 3 S at 2.29 to 2.34 Å and 1 Te at 2.56 Å (of which 3 S are now 3.20 to 3.81 Å away), and lies 1.7 Å off the site, and one Te atom has moved 1.8 Å away from the defect's site.", "At a charge of +3, DD-RSH-CAM leaves a force of 0.8 eV/Å, net of any in the perfect cell, on an atom, so that state might gain up to some tenths of an eV by relaxing. With self-interaction taken out, the study in r²SCAN traps a hole 1.36 eV from the valence-band top, at a charge of 0. Methods can differ by half an eV or more on such a carrier, even on one structure.", "That near the valence-band top, and at so high a charge, (+3/+1) may not lie in the gap at all, given the error of the correction for the cell's size."]}, "run_times": {"this_property": ["Our DFT code, r²SCAN DFPT permittivity and Born charges with their ground state (10 atoms, 75 k-points, further k-points of its own for the field's response): 14 s on 16 vCPUs (AMD EPYC).", "Our DFT code, RPA@r²SCAN dielectric matrix at one q-point with its ground state (10 atoms, 4 k-points, 1,058 empty bands, 150 eV screening cutoff): 38 s on 16 vCPUs (AMD EPYC).", "Our DFT code, DD-RSH-CAM single point (10 atoms, 75 k-points): 79 s on 16 vCPUs (AMD EPYC).", "Our DFT code, DD-RSH-CAM's screened stand-in single point with band energies (10 atoms, 75 k-points, bands at 2 k-points): 1.7 min on 16 vCPUs (AMD EPYC).", "Our DFT code, r²SCAN single point, 2 runs (10 atoms): 7 s (75 k-points) and 13 s (144 k-points) on 4 vCPUs.", "Our DFT code, r²SCAN single point with band energies, 3 runs (10 atoms, 75 k-points): from 12 s (bands at 4 k-points) to 16 s (bands at 43 k-points) on 4 vCPUs, summing to 42 s.", "Our DFT code, HSE06 single point with band energies (10 atoms, 75 k-points, bands at 2 k-points): 81 s on 16 vCPUs (AMD EPYC).", "Our DFT code, r²SCAN DFPT Γ-point phonons, permittivity and Born charges with their ground state (10 atoms, 75 k-points, further k-points of its own for the field's response): 33 s on 16 vCPUs (AMD EPYC).", "pydefect, finite-size charge corrections, 47 runs: 2 to 4 s each on 4 vCPUs, summing to 2.0 min.", "Its runs, timed or not, include those on the perfect crystal, and the semilocal search for the defect's structures."]}}